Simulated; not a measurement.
{"step": "Hf(HBr)(NH)* → Hf(NH)* + HBr*", "face": "HfN(100)", "about": "Part of a network of reactions for the thermal atomic layer deposition of HfN on itself. The slab was cut from the crystal at rev-vdW-DF2's lattice (a = 4.529 Å), and is 6.9 Å thick, with its lowest 50% of atoms held and Hf and N outermost. In rev-vdW-DF2 it had the lowest surface energy of 6 endings with the film's own formula, of 6 low-index faces that aren't polar, each in its smallest cell. In rev-vdW-DF2's tests of this slab with Cl, CO and an adatom, a finer k-mesh than the energies' moved an energy of adsorption by up to 0.02 eV (1.1%), a wider cell (where the site was the same) by 0.01 eV (0.6%), and more held layers by 0.07 eV (3.0%), where the percentages are of those energies' mean size. Its low work function can bring the program's warning of density in the vacuum, but 7.5 Å more vacuum moved the energies of NH₃, NH₂ and Br by at most 0.001 eV (0.1% of their binding). Vibrations are taken on a rigid slab, so by the reduced mass the stretch of a bond to one of its N, other than H's, can be a quarter or more too low.", "method": "Plane-wave PAW DFT in our DFT code. rev-vdW-DF2 made the structures and vibrations, from starts that learned potentials proposed, and r²SCAN+rVV10, optB88-vdW and RPBE are single points on those structures. optB88-vdW is close kin to rev-vdW-DF2, so their agreement shows little, and RPBE has no dispersion, so it binds large fragments too weakly. A star marks what is adsorbed. Each fragment is alone in its cell on a clean face, where a film that grows is crowded and rough. Energies are electronic, with no zero-point energy unless they say so. The slab is Hf40N40, with its lowest 40 atoms held, in a cell of 1.03 nm² by 25 Å, with a dipole correction. Its k-mesh is 2×2 shifted for structures and 3×3 for energies, which are extrapolated from a Gaussian smearing of 0.2 eV. Each energy had a search for lower electronic states. rev-vdW-DF2's also tested for a magnet, and the other methods have spin only where it found one. Wavenumbers are with the slab held still, so by the reduced mass the stretch of a bond to one of its atoms is too low, by up to about half where that atom is much the lighter. Reactants and products are each at their lowest found, and apart, from runs that aren't among those timed here. Atoms count as bonded within 1.22 times the sum of their covalent radii plus 0.1 Å, and hollows of different stacking aren't told apart.", "search": "The learned potential PET-MAD began 18 scans and 40 guesses with the bonds half made, and refined the lowest, which it also tried at 24 other places. Another learned potential climbed from 32 copies of the lowest tops. DFT tried 2 of the lowest paths, and a lower one may exist. Moves between sites and conformers are taken to be faster than the step. One calculator jumped between all these structures, which is the likely cause of any warning on its trajectory's energy.", "known_errors": ["Against 15 barriers of small molecules on Ru, Rh, Ir and NiAl, derived from measurements (three are those of functionals that match molecular beams, one of them RPBE), the mean absolute error was 0.41 eV (46% of the mean size) in rev-vdW-DF2, 0.50 (55%) in r²SCAN+rVV10, 0.35 (39%) in optB88-vdW and 0.16 (18%) in RPBE. On average rev-vdW-DF2 put the 7 from the gas 0.56 eV (77%) too low, the 5 splittings on the surface 0.29 eV (31%) too low and the 3 recombinations 0.28 eV (22%) too high. In rev-vdW-DF2, 29 differences between them of over 0.2 eV (0.87 on average) were 58% off, and 86% had the right sign. So rev-vdW-DF2 missed our pass mark (0.2 eV and 25%, with differences under 50% off and 85% right in sign). RPBE met it. Trends between faces are barely tested. No measured case had a halogen, a precursor or a large ligand, or was on Mo or a silicide.", "In all 26 whole reactions that were checked against tabulated enthalpies (of metal halides, carbonyls and RuO₄), all four methods put the way from the gaseous precursor to the film too far uphill, by a mean 1.6 to 1.9 eV a molecule (47% to 57% of the mean size). Their spread doesn't show this error, and how it's shared among the steps is unknown.", "A random 162 steps were searched again on PET-MAD alone, about three times as hard and from another seed. In rev-vdW-DF2 its top was over 0.1 eV lower (about 14% of a typical barrier) in 24, and that much higher in 11. Only 10 of the lower ones were converged saddles that lead to the products, and those were at most 0.5 eV lower.", "As a test of the program alone, VASP made r²SCAN+rVV10 single points on the same structures for 1099 steps of smaller fragments without spin. Its barriers differed from our DFT code's by a mean 0.004 eV (0.6% of their mean size), and by at most 0.03."], "outcome": "The top is a saddle that was converged on DFT's forces, with a negative curvature along its mode. DFT relaxations from its two sides gave the structures before and after it. Those could stop at 0.05 eV/Å, so either may be a shelf and no true minimum.", "in_rev-vdW-DF2": {"apart": {"Hf(HBr)(NH)*": "Hf to 4 Hf and 1 N; N to 1 Hf", "Hf(NH)*": "Hf to 4 Hf and 1 N; N to 1 Hf"}, "along_the_path": {"before": {"eV_against_the_top_on_the_structures_mesh": -0.28, "parting_Hf1–Br2_Å": 2.63, "bonded": "Hf to 4 Hf and 1 N; N to 2 Hf"}, "top": {"eV_against_the_top_on_the_structures_mesh": 0.0, "parting_Hf1–Br2_Å": 3.4, "bonded": "Hf to 4 Hf and 1 N; Br to 1 Hf; N to 2 Hf"}, "after": {"eV_against_the_top_on_the_structures_mesh": -0.07, "parting_Hf1–Br2_Å": 4.37, "bonded": "Hf to 4 Hf and 1 N; Br to 1 Hf; N to 2 Hf"}}, "at_the_top": {"bonds_to_the_slab_Å": {"Hf1–N(s)": [2.18], "Hf1–Hf(s)": [2.95, 2.96, 3.29, 3.31], "Br2–Hf(s)": [3.21], "N4–Hf(s)": [2.36, 2.39]}, "own_bonds_Å": {"Br2–H3": 1.58, "Hf1–N4": 2.01, "N4–H5": 1.03}, "bader_charge_e": -0.64, "bader_charges_e": {"Hf1": 0.91, "Br2": -0.35, "H3": -0.02, "N4": -1.5, "H5": 0.33}, "work_function_eV": {"clean": 2.87, "with_it": 3.09}, "d_band_centre_of_the_bonded_atoms_when_clean_eV": 1.44, "largest_move_of_a_slab_atom_Å": 0.2, "wavenumbers_cm-1": "48i 41 69 89 93 132 146 326 350 352 579 677 692 1347 3365", "structure_Å": "Hf1 0.00 0.00 2.06; Br2 0.32 3.29 2.84; H3 -0.28 4.31 3.88; N4 0.59 -1.91 1.84; H5 0.83 -2.62 2.55; Hf(s) -0.83 -2.50 0.05; Hf(s) 1.24 1.61 -0.08; Hf(s) -2.00 0.54 -0.06; Hf(s) 2.11 -1.52 0.04; N(s) 0.10 -0.36 -0.09; Hf(s) 0.14 4.56 -0.11"}}, "notes": ["HBr* has no energy, as it relaxed to Br* + H*."], "doubts": ["Some of these results are doubtful; see the notes after them."], "notes_on_the_results": {"doubts": ["Hf(HBr)(NH)* has a pose 0.20 eV lower in rev-vdW-DF2 that counts as broken, though its Br–H distance is only 2.08 Å, so its energy depends on where a bond is taken to end."]}, "run_times": ["a search for a fragment's poses with the learned potential PET-MAD (85 atoms): 624 s on 16 vCPUs (Intel Xeon).", "a search for a step's saddles with the learned potential PET-MAD (85 atoms): 2,268 s on 16 vCPUs (AMD EPYC).", "rev-vdW-DF2 search for a saddle and its ends in our DFT code, with the learned potential PET-MAD choosing the steps (85 atoms): 2,304 s on 16 vCPUs (AMD EPYC).", "rev-vdW-DF2 relaxation of a slab in our DFT code (80 atoms): 41 s on 16 vCPUs (AMD EPYC).", "rev-vdW-DF2 single point on a slab in our DFT code, with a search for lower electronic states, 3 runs (80 to 85 atoms): 50 to 803 s each on 16 vCPUs (AMD EPYC, Intel Xeon).", "r²SCAN+rVV10 single point on a slab in our DFT code, with a search for lower electronic states, 2 runs (80 to 85 atoms): 185 to 297 s each on 16 vCPUs (AMD EPYC).", "optB88-vdW single point on a slab in our DFT code, with a search for lower electronic states, 2 runs (80 to 85 atoms): 68 to 98 s each on 16 vCPUs (AMD EPYC).", "RPBE single point on a slab in our DFT code, with a search for lower electronic states, 2 runs (80 to 85 atoms): 60 to 99 s each on 16 vCPUs (AMD EPYC).", "searches for saddles and their ends with a learned potential, and not DFT (85 atoms): 15 s on one shared H100.", "rev-vdW-DF2 force constants of an adsorbate by finite differences in our DFT code (85 atoms): 702 s on 16 vCPUs (AMD EPYC)."]}